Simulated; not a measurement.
{"film": "amorphous In–Ga–Zn oxide (In:Ga:Zn = 5:1:3)", "defect": "one added H", "method": "Plane-wave PAW DFT in VASP 6.6.1, with the potentials In_d, Ga_d_GW, Zn, O and H, at 450 eV, in a periodic amorphous cell of about 72 metal atoms, made self-consistent at the one k-point (¼, ¼, ¼). Each run begins with a rough one in PBEsol, which in a charged cell gives a BRMIX warning, as it starts from neutral atoms. Every run is a single point at a structure that r²SCAN relaxed in our DFT code, in a cell that a learned potential had quenched. A defect's structure is a minimum from a search about one site. It needn't be the lowest there, nor its charge the stable one. The cell has one defect for about 100 O, and a uniform background cancels any charge. Its O are matched to the perfect film's by the least movement, which also names any vacant site, and a distance from the defect is from the nearest of that site and its H. r²SCAN and LAK are meta-GGAs, and HSE06 is a screened hybrid. A quadrupole coupling, as NMR sees it, is C_Q = eQV_zz/h, where V_zz is the largest principal value in size of the electric field gradient at the nucleus, with the atoms at rest and no spin. η is that tensor's asymmetry, from 0 to 1, and near 1 the sign of C_Q means little. Q is 2.85783 for ²H, −25.58 for ¹⁷O, 772 for ¹¹⁵In, 107 for ⁷¹Ga and 122 for ⁶⁷Zn, in mb (Pyykkö, Mol. Phys. 116, 1328, 2018), the last good to 8%. The cores are frozen, so their polarisation is left out. The atoms described are any H, any hydroxyl's O, the nearest metal to any H on metal and, where electrons are trapped, the nearby metal or pair of metals whose spheres gain most s electrons in r²SCAN. Beside an H, those must also match the metals that hold the electrons in our DFT code. If that leaves no O or no metal, the most changed one is added, which is that within 4 Å whose 1s level the defect moves most, up or down. In, Ga and Zn count as bonded to O within 2.65, 2.35 and 2.5 Å, and to H within 2.45, 2.2 and 2.25, and H to O within 1.3.", "film's_making": "The film is modelled by 6 cubic, periodic and stoichiometric cells of 168 atoms, with no surface and no hydrogen of their own. A learned potential cooled each from a melt, at 10 K/ps from 1,900 to 700 K, at no pressure. 2 more of this film's cells were dropped for beginning to crystallise. r²SCAN relaxed the cells to zero pressure, though a cube keeps a shear stress of about 1 GPa, and aged them: it put a vacancy (neutral, and +2) or a proton at each O, or a hydride beside each metal atom, relaxed, undid that and relaxed again, and kept any form that was over 0.04 eV lower with no O–O or metal–metal bond. A wider search can still find lower ones. A sputtered or ALD film isn't made so, and its structure may differ.", "known_errors": "Against PySCF's r²SCAN with all electrons in 11 small molecules, the gradients at In, Ga and Zn were on average 10 to 12% too small with the usual potentials, and 2 to 4% with semicore ones, which free the next s and p shells. With either they were about 4% too small at O, and 3% too large at H. In four cells of amorphous InGaZnO₄, semicore potentials raised In's by 10%, Ga's by 9% and Zn's by 4%. No value here is corrected for that. In five defects' cells with the usual potentials, a cutoff of 600 eV or four k-points moved an element's in r²SCAN by under 1% on average. No larger cell was tried, and no second code has repeated a film.", "lab_check": "Against seven measured couplings of Zn, Ga and O in crystalline oxides and hydroxides, r²SCAN's median miss was 20%, which misses our bar of 15%, LAK's 20% and HSE06's 18%. r²SCAN's were 20 to 26% too small at three Ga, 43% at the one Zn, and up to 17% too large at three O. With semicore potentials, which we tried afterwards, its median miss was 18%. We found none at In or H, or in a film.", "series": "Quadrupole couplings: added H atoms in amorphous In–Ga–Zn oxide (In:Ga:Zn = 5:1:3)", "cell": {"name": "cell 5, site 160", "atoms_with_no_defect": "In40 Ga8 Zn24 O96", "side_Å": 12.97, "film's_density_g/cm³": 6.31}, "charge": "−1", "hydrogen_is": "H on metal", "atoms_within_4_Å_of_the_defect_or_described_below,_by_their_numbers_in_this_cell,_xyz_in_Å": "H 168: 0.00 0.00 0.00; Zn 49: -1.30 0.93 0.58; In 14: 0.74 0.75 -1.57; Zn 63: 1.52 0.63 1.85; O 160: -1.22 -0.29 -2.14; O 112: 2.14 1.34 0.17; O 137: -0.06 1.90 1.74; O 108: -2.27 -0.60 1.25; O 152: 0.33 -2.64 -0.93; Ga 43: -1.31 -2.06 -1.60; O 126: 2.43 -0.62 -1.70; O 129: 0.82 -0.85 2.88; O 132: 0.15 2.89 -1.23; O 165: -2.52 1.97 -0.52; In 8: -1.10 -1.85 2.43; Zn 69: 1.17 3.09 0.54; Ga 41: 2.01 -2.43 -1.79; In 1: -3.03 0.79 -2.25; In 6: 3.85 0.29 -0.27; O 111: -2.62 -2.85 -0.49; O 145: 0.25 -3.38 1.97; Ga 46: -3.65 -1.41 0.31", "about_this_form": ["This form came from a search for H on metal, which usually isn't the lowest at this charge: in r²SCAN a hydroxyl beside a metal–metal bond is often lower."], "nuclei": [{"nucleus": "²H of atom 168", "is": "an H on metal", "neighbours_(and_how_many_O_each_metal_has)": "Zn at 1.70 Å (3 O), In at 1.89 Å (5 O); nearest O at 2.48 and 2.53 Å", "C_Q_MHz": {"r²SCAN": 0.042, "LAK": 0.043, "HSE06": 0.043}, "η": {"r²SCAN": 0.6, "LAK": 0.58, "HSE06": 0.63}}, {"nucleus": "¹⁷O of atom 160", "is": "the most changed O within 4 Å", "neighbours_(and_how_many_O_each_metal_has)": "Ga at 1.86 Å (4 O), In at 2.11 Å (5 O), In at 2.29 Å (5 O), In at 2.53 Å (6 O)", "from_the_defect_Å": 2.48, "in_the_perfect_film": "Ga at 1.88 Å (4 O), In at 2.15 Å (6 O), In at 2.23 Å (5 O), Zn at 2.26 Å (4 O)", "moved_from_there_Å": 0.75, "in_the_perfect_film_in_r²SCAN": {"C_Q_MHz": 3.41, "η": 0.84}, "C_Q_MHz": {"r²SCAN": 4.12, "LAK": 3.98, "HSE06": 4.22}, "η": {"r²SCAN": 0.77, "LAK": 0.82, "HSE06": 0.73}}, {"nucleus": "⁶⁷Zn of atom 49", "is": "the nearest metal to an H on metal", "neighbours": "O at 1.93, 1.94 and 1.96 Å; H at 1.70 Å; nearest metal In at 2.96 Å", "from_the_defect_Å": 1.7, "in_the_perfect_film": "O at 1.90, 1.92, 1.92 and 2.26 Å; nearest metal In at 3.12 Å", "moved_from_there_Å": 0.15, "in_the_perfect_film_in_r²SCAN": {"C_Q_MHz": 37.4, "η": 0.1}, "C_Q_MHz": {"r²SCAN": 19.1, "LAK": 19.2, "HSE06": 19.2}, "η": {"r²SCAN": 0.32, "LAK": 0.33, "HSE06": 0.34}}], "other_atoms_within_4_Å": {"columns": "the atom (and its neighbours), its distance from the defect in Å, C_Q in MHz in the perfect film in r²SCAN, the same here in r²SCAN, LAK and HSE06, and η here in r²SCAN", "rows": ["In 14 (5 O and 1 H, was 6 O) 1.89 140 -204 -204 -214 0.80", "Zn 63 (4 O) 2.48 -22.3 -23.8 -24.0 -24.9 0.72", "O 112 (In2Zn2) 2.53 2.59 3.88 3.67 3.99 0.55", "O 137 (GaZn3) 2.57 -2.82 2.34 2.26 2.40 0.58", "O 108 (InGaZn) 2.66 5.17 5.14 4.74 5.37 0.65", "O 152 (InGa2) 2.82 5.31 5.67 5.34 5.85 0.51", "Ga 43 (4 O) 2.92 -9.8 9.4 9.4 9.9 0.12", "O 126 (In3Ga, was In2Ga) 3.03 4.33 3.92 3.67 4.09 0.72", "O 129 (In3Zn) 3.12 2.26 2.66 2.48 2.76 0.13", "O 132 (InZn3) 3.14 2.76 2.35 2.09 2.50 0.17", "O 165 (In2Zn2) 3.24 2.14 2.81 2.62 2.97 0.14", "In 8 (5 O) 3.24 -175 -190 -187 -203 0.51", "Zn 69 (5 O) 3.35 16.2 15.4 15.9 15.5 0.21", "Ga 41 (4 O) 3.63 -13.2 13.9 13.9 14.4 0.69", "In 1 (5 O) 3.86 339 -274 -272 -288 0.40", "In 6 (5 O) 3.87 232 247 244 262 0.69", "O 111 (Ga2Zn) 3.90 3.38 3.33 3.17 3.43 0.53", "O 145 (In3Zn) 3.92 1.84 2.01 1.81 2.15 0.65", "Ga 46 (4 O) 3.93 -20.3 20.7 20.7 21.6 0.81"]}, "run_times": ["r²SCAN ground state, with core levels and field gradients, in VASP, 2 runs (168 to 169 atoms): 779 to 848 s each on 16 vCPUs (AMD EPYC, Intel Xeon).", "LAK ground state, with core levels and field gradients, in VASP (169 atoms): 1,040 s on 16 vCPUs (AMD EPYC).", "HSE06 ground state, with core levels and field gradients, in VASP (169 atoms): 3,110 s on 16 vCPUs (AMD EPYC)."]}